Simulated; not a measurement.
{"formula": "CuCrZrS4", "space_group": "P2", "property": "band gap", "method": {"name": "HSE06, without phonons or spin–orbit coupling", "program": "dft", "known_error": "In our tests on 44 magnetic insulators of 3d metals, HSE06 missed the measured gap, mostly an edge of absorption, by 0.7 eV on average, and was usually too wide."}, "notes": ["Whether the gap is direct is judged in the zone of the magnetic cell, which is twice as large as the crystal's primitive cell and folds its bands.", "HSE06 can open a false gap in a magnetic chalcogenide, pnictide or intermetallic compound of V, Cr, Fe, Co or Ni that is really a metal, or make a real gap far too wide: in one of our tests three times the measured one.", "The remaining notes are on the crystal's structure and ground state.", "r²SCAN can choose the wrong magnetic order, or give one to a crystal that really has none."], "caution": "The crystal's structure or ground state is in some doubt; see the notes after the results.", "structure": {"cell": {"a": 5.971, "b": 7.225, "c": 6.11, "beta": 97.44}, "sites": [["Cu", "1a", 0, 0, 0], ["Cu", "1a", 0, 0.4535, 0], ["Cr", "1c", 0.5, 0.3828, 0], ["Cr", "1d", 0.5, 0.1276, 0.5], ["Zr", "1c", 0.5, 0.8965, 0], ["Zr", "1d", 0.5, 0.62, 0.5], ["S", "2e", 0.2544, 0.8907, 0.3113], ["S", "2e", 0.2554, 0.6236, 0.8148], ["S", "2e", 0.2624, 0.1471, 0.7976], ["S", "2e", 0.2696, 0.369, 0.2959]], "relaxed_in": "r²SCAN", "starting_structure": "a calculated one from the Alexandria database"}, "values": {"band_gap_eV": 1.44, "gap_type": "indirect", "least_direct_gap_eV": 1.64}, "ground_state": {"method": "r²SCAN", "program": "dft", "energy_above_hull_meV_per_atom": 76, "band_gap_eV": 0.79, "magnetic_order": "antiferromagnetic"}, "notes_on_the_results": {"notes": ["The remaining notes are on the crystal's structure and ground state.", "The crystal lies 76 meV per atom above another structure of this formula, one from the Materials Project in space group Imma."]}, "run_times": {"this_property": ["HSE06 single point with band energies (28 atoms, 16 k-points, bands at 10 k-points, spin-polarised): 2.0 min on 32 vCPUs (Intel Xeon)."]}}